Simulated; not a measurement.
{"material": "amorphous La₁O₀.₉₁N₀.₃₉ on InSb", "family": "amorphous insulators on silicon, germanium and other cubic channels", "design": {"channel": "InSb", "host": "La", "guest": "La", "share": 0.1, "nitrogen": 0.3}, "what": "one periodic stack of amorphous La₁O₀.₉₁N₀.₃₉ and InSb(001), with two interfaces", "formula": "In48La71N31O72Sb40", "method": "A stack is periodic, with two abrupt interfaces on InSb(001), and has no native oxide, interlayer, hydrogen or fixed charge. Both of the channel's faces end in In. The insulator has just enough extra anions to take the electrons of the faces' cut bonds. The insulator was melted and quenched between the faces by the learned potential PET-MAD, with every mass set to 25 u, under restraints that keep the channel whole, its back bonds free of anions, the anions apart and the film unpolarised. Then r²SCAN relaxed it for up to about eight steps at one k-point, with the channel's inner planes held, and lined up the two sides by the potentials at their atoms. The insulator's edges are medians over 6 cells of the glass alone, which PET-MAD quenched and r²SCAN relaxed. They are from PBE0 with 1/ε∞ of exact exchange, in one snapshot of PET-MAD's zero-point and 300 K vibrations. The channel's edges are HSE06's at r²SCAN's lattice, with the valence edge raised as spin–orbit coupling raises r²SCAN's. The code is our DFT code, but for the channel's lattice and spin–orbit shift and the glass's ε∞, which are VASP's.", "check_against_measurements": {"summary": "This method failed its check, against internal photoemission from one group on 12 channels and photoemission from seven groups on silicon. Between channels, a change in the insulator's conduction edge over the channel's valence edge was 0.68 eV off (root mean square), where 0.5 was allowed and predicting no change gives 0.70. A change of insulator was 0.69 eV off for electrons, against 0.64, and 0.87 for holes, against 0.92. Without silica, both were about twice as far off as predicting no change. Against internal photoemission, the conduction edges of insulators other than silica lay 0.5 eV too low on silicon, on average, and 0.5 eV too high on germanium. Barriers for holes were 0.7 eV too high on average, and Al₂O₃'s and HfO₂'s on silicon 0.9 to 2.3 eV too high. Nine of the alloy channels weren't compared, SiGe among them. The channel's gap, which the barrier for electrons subtracts, is unchecked, as are the density, the permittivity and the bonds.", "properties": {}}, "caveats": ["The potential feels no long-range field, and it sets where the ions near the interface end up, and so the interface's dipole. Melting eight pairs again in r²SCAN moved their mean barriers by up to 0.7 eV, and the standard errors leave that out.", "A stack has a gap if r²SCAN gives it over 0.3 eV at its one k-point. The others are averaged in, and the mean is unsound if they are the majority.", "By our own rule, a cell is partly crystallised if its cations' strongest Bragg peak is over half a perfect crystal's. Glassy ones have 0.15 to 0.4 of it, and some lie between.", "The hybrid's gaps of these glasses can miss those of real films by about 2 eV either way. Silica's is 9.9 eV against a measured 8.9 (Afanas'ev and Stesmans, 2000)."], "caution": "Some of these results are doubtful; see the notes after them.", "this_stack": {"electron_barrier_ev": 1.899, "hole_barrier_ev": 0.88, "r2scan_gap_at_one_k_point_ev": 0.476}, "mean_of_all_stacks": {"electron_barrier_ev": 2.077, "hole_barrier_ev": 0.706, "percent_with_a_gap": 60.0}, "partly_crystallised": false, "strongest_bragg_peak_of_the_cations": 0.328, "mean_atom_of_the_channel_faces": {"bonds_to_insulator_anions": 1.875, "bonds_to_insulator_cations": 0.062, "bonds_along_the_face": 0.0, "share_with_under_four_bonds": 0.188}, "largest_force_left_ev_angstrom": 0.113, "quench_ps": 13.8, "structure_from_learned_potential": {"lattice_angstrom": [[13.113, 0.0, 0.0], [0.0, 13.113, 0.0], [0.0, 0.0, 37.217]], "sites_fractional": [["In", 0.008, 0.9665, 0.4354], ["In", 0.2535, 0.2453, 0.4351], ["In", 0.0681, 0.5283, 0.4651], ["In", 0.264, 0.721, 0.4505], ["In", 0.5492, 0.0289, 0.4375], ["In", 0.7368, 0.2152, 0.449], ["In", 0.5089, 0.4734, 0.4461], ["In", 0.8062, 0.7948, 0.4428], ["Sb", 0.1232, 0.3897, 0.4044], ["Sb", 0.393, 0.127, 0.3921], ["Sb", 0.1469, 0.8494, 0.3946], ["Sb", 0.392, 0.6137, 0.403], ["Sb", 0.6501, 0.3693, 0.4003], ["Sb", 0.8838, 0.1193, 0.4007], ["Sb", 0.6389, 0.8688, 0.3998], ["Sb", 0.8974, 0.6264, 0.4025], ["In", 0.0027, 0.2551, 0.3552], ["In", 0.2526, 0.0011, 0.3515], ["In", 0.9985, 0.7475, 0.3511], ["In", 0.252, 0.5001, 0.355], ["In", 0.5149, 0.2632, 0.3515], ["In", 0.7549, 0.0034, 0.3532], ["In", 0.5024, 0.7492, 0.3538], ["In", 0.7617, 0.5106, 0.3546], ["Sb", 0.125, 0.125, 0.3083], ["Sb", 0.375, 0.375, 0.3083], ["Sb", 0.125, 0.625, 0.3083], ["Sb", 0.375, 0.875, 0.3083], ["Sb", 0.625, 0.125, 0.3083], ["Sb", 0.875, 0.375, 0.3083], ["Sb", 0.625, 0.625, 0.3083], ["Sb", 0.875, 0.875, 0.3083], ["In", 0.0, 0.0, 0.2643], ["In", 0.25, 0.25, 0.2643], ["In", 0.0, 0.5, 0.2643], ["In", 0.25, 0.75, 0.2643], ["In", 0.5, 0.0, 0.2643], ["In", 0.75, 0.25, 0.2643], ["In", 0.5, 0.5, 0.2643], ["In", 0.75, 0.75, 0.2643], ["Sb", 0.125, 0.375, 0.2202], ["Sb", 0.375, 0.125, 0.2202], ["Sb", 0.125, 0.875, 0.2202], ["Sb", 0.375, 0.625, 0.2202], ["Sb", 0.625, 0.375, 0.2202], ["Sb", 0.875, 0.125, 0.2202], ["Sb", 0.625, 0.875, 0.2202], ["Sb", 0.875, 0.625, 0.2202], ["In", 0.0, 0.25, 0.1762], ["In", 0.25, 0.0, 0.1762], ["In", 0.0, 0.75, 0.1762], ["In", 0.25, 0.5, 0.1762], ["In", 0.5, 0.25, 0.1762], ["In", 0.75, 0.0, 0.1762], ["In", 0.5, 0.75, 0.1762], ["In", 0.75, 0.5, 0.1762], ["Sb", 0.125, 0.125, 0.1321], ["Sb", 0.375, 0.375, 0.1321], ["Sb", 0.125, 0.625, 0.1321], ["Sb", 0.375, 0.875, 0.1321], ["Sb", 0.625, 0.125, 0.1321], ["Sb", 0.875, 0.375, 0.1321], ["Sb", 0.625, 0.625, 0.1321], ["Sb", 0.875, 0.875, 0.1321], ["In", 0.9911, 0.0064, 0.0886], ["In", 0.2426, 0.2575, 0.0868], ["In", 0.9897, 0.5074, 0.0862], ["In", 0.2456, 0.7575, 0.0879], ["In", 0.4992, 0.9984, 0.087], ["In", 0.7429, 0.2599, 0.0857], ["In", 0.5068, 0.4935, 0.0871], ["In", 0.7519, 0.7507, 0.0867], ["Sb", 0.1127, 0.3801, 0.0376], ["Sb", 0.368, 0.1281, 0.0438], ["Sb", 0.1176, 0.8863, 0.0426], ["Sb", 0.3862, 0.6377, 0.0456], ["Sb", 0.6331, 0.3915, 0.0355], ["Sb", 0.868, 0.1287, 0.0425], ["Sb", 0.6354, 0.8874, 0.0402], ["Sb", 0.8626, 0.6227, 0.0387], ["In", 0.9934, 0.2368, 0.9933], ["In", 0.213, 0.0395, 0.0006], ["In", 0.0015, 0.7504, 0.0007], ["In", 0.2328, 0.5419, 0.0058], ["In", 0.5093, 0.239, 0.0019], ["In", 0.7182, 0.0496, 0.9921], ["In", 0.5405, 0.7322, 0.9997], ["In", 0.7466, 0.5324, 0.971], ["La", 0.1452, 0.8918, 0.701], ["O", 0.6301, 0.6588, 0.8603], ["N", 0.3889, 0.003, 0.7354], ["La", 0.4123, 0.9977, 0.6716], ["O", 0.9745, 0.5249, 0.7747], ["La", 0.9512, 0.0483, 0.936], ["La", 0.6112, 0.4874, 0.8724], ["La", 0.1628, 0.1221, 0.5304], ["La", 0.346, 0.8349, 0.752], ["O", 0.029, 0.7329, 0.6438], ["La", 0.1651, 0.0941, 0.6299], ["O", 0.2201, 0.4943, 0.8279], ["O", 0.111, 0.6602, 0.891], ["N", 0.0854, 0.4268, 0.9057], ["La", 0.1766, 0.3872, 0.597], ["La", 0.14, 0.5938, 0.6835], ["La", 0.4877, 0.3019, 0.6881], ["O", 0.7896, 0.8193, 0.8876], ["N", 0.2794, 0.5125, 0.9522], ["O", 0.0967, 0.2693, 0.6425], ["O", 0.9297, 0.8816, 0.824], ["O", 0.2931, 0.9801, 0.8496], ["O", 0.2954, 0.5033, 0.5731], ["O", 0.5799, 0.2993, 0.7431], ["La", 0.84, 0.4398, 0.8215], ["La", 0.626, 0.3546, 0.5123], ["La", 0.4311, 0.4887, 0.6181], ["O", 0.9973, 0.8076, 0.5532], ["O", 0.6776, 0.0263, 0.8192], ["La", 0.6473, 0.0675, 0.5447], ["N", 0.6177, 0.1295, 0.474], ["La", 0.5511, 0.8072, 0.4942], ["La", 0.4748, 0.991, 0.9495], ["La", 0.7167, 0.9975, 0.8831], ["La", 0.6043, 0.4824, 0.7632], ["O", 0.611, 0.5236, 0.4872], ["O", 0.1149, 0.1296, 0.9692], ["N", 0.1546, 0.099, 0.7022], ["La", 0.8001, 0.9731, 0.7779], ["N", 0.5067, 0.4795, 0.6776], ["La", 0.2242, 0.3401, 0.9443], ["O", 0.4695, 0.3493, 0.4791], ["O", 0.7346, 0.7225, 0.4923], ["O", 0.7578, 0.4629, 0.5373], ["O", 0.4524, 0.9699, 0.4803], ["O", 0.567, 0.4502, 0.5728], ["O", 0.7634, 0.7061, 0.5837], ["O", 0.5885, 0.3818, 0.9254], ["La", 0.9067, 0.5974, 0.6241], ["La", 0.7671, 0.7179, 0.8282], ["O", 0.2698, 0.7655, 0.5805], ["La", 0.6447, 0.8133, 0.7087], ["N", 0.6282, 0.8824, 0.543], ["La", 0.2116, 0.0545, 0.9025], ["La", 0.0581, 0.3737, 0.7619], ["La", 0.6658, 0.5542, 0.668], ["La", 0.9734, 0.1018, 0.7146], ["La", 0.9611, 0.3001, 0.8923], ["N", 0.7239, 0.0902, 0.7335], ["N", 0.0935, 0.0034, 0.4844], ["La", 0.476, 0.4883, 0.9591], ["La", 0.905, 0.0867, 0.4992], ["O", 0.3982, 0.091, 0.9058], ["La", 0.4058, 0.2156, 0.5948], ["O", 0.2294, 0.2287, 0.577], ["La", 0.0125, 0.8196, 0.7748], ["N", 0.9448, 0.7482, 0.947], ["O", 0.598, 0.64, 0.7232], ["N", 0.2777, 0.8308, 0.495], ["La", 0.7927, 0.5494, 0.4807], ["O", 0.4127, 0.5016, 0.7605], ["La", 0.9753, 0.794, 0.884], ["N", 0.2206, 0.7108, 0.7224], ["O", 0.3121, 0.3564, 0.639], ["La", 0.2719, 0.7795, 0.9555], ["O", 0.7909, 0.6939, 0.6811], ["La", 0.6199, 0.8179, 0.6061], ["O", 0.2003, 0.9896, 0.5725], ["La", 0.0542, 0.5593, 0.8406], ["N", 0.165, 0.6402, 0.485], ["La", 0.8889, 0.1143, 0.5988], ["La", 0.6989, 0.071, 0.6663], ["N", 0.7081, 0.8944, 0.6547], ["O", 0.949, 0.0732, 0.7772], ["N", 0.3096, 0.3466, 0.8906], ["N", 0.073, 0.9429, 0.8894], ["O", 0.0153, 0.4668, 0.6078], ["O", 0.5365, 0.1213, 0.684], ["La", 0.2772, 0.9787, 0.4584], ["La", 0.6833, 0.3222, 0.5995], ["O", 0.2445, 0.906, 0.649], ["O", 0.445, 0.8073, 0.9602], ["O", 0.4542, 0.8942, 0.6111], ["O", 0.7087, 0.1282, 0.6015], ["La", 0.889, 0.845, 0.6649], ["La", 0.2227, 0.2875, 0.689], ["N", 0.623, 0.6489, 0.9604], ["N", 0.9712, 0.9088, 0.7144], ["O", 0.8897, 0.6175, 0.8519], ["La", 0.7156, 0.2551, 0.9284], ["O", 0.7425, 0.5631, 0.7913], ["N", 0.9031, 0.2244, 0.947], ["La", 0.4451, 0.178, 0.4973], ["O", 0.5447, 0.922, 0.8968], ["La", 0.2943, 0.5424, 0.8885], ["La", 0.3573, 0.7612, 0.6372], ["La", 0.6251, 0.5995, 0.5555], ["La", 0.0468, 0.5728, 0.9394], ["O", 0.7402, 0.4583, 0.7188], ["O", 0.9607, 0.535, 0.6808], ["N", 0.6796, 0.9877, 0.7287], ["La", 0.9086, 0.3545, 0.537], ["O", 0.0104, 0.9815, 0.6282], ["N", 0.4671, 0.5542, 0.902], ["N", 0.2726, 0.1584, 0.4804], ["O", 0.5634, 0.2343, 0.5512], ["La", 0.5362, 0.1034, 0.7505], ["O", 0.3104, 0.5983, 0.6549], ["La", 0.8519, 0.5966, 0.7353], ["N", 0.3442, 0.7407, 0.8055], ["La", 0.8154, 0.8282, 0.5375], ["La", 0.4608, 0.2581, 0.9053], ["O", 0.5605, 0.3953, 0.8206], ["N", 0.9048, 0.8861, 0.4735], ["La", 0.0783, 0.8181, 0.4995], ["O", 0.5397, 0.6528, 0.6167], ["La", 0.7738, 0.7943, 0.9493], ["O", 0.2095, 0.2688, 0.7851], ["La", 0.4233, 0.6043, 0.7085], ["O", 0.5328, 0.3006, 0.6282], ["O", 0.775, 0.3117, 0.7884], ["O", 0.4581, 0.8036, 0.693], ["N", 0.6208, 0.1661, 0.8836], ["O", 0.832, 0.7665, 0.7664], ["La", 0.4609, 0.0285, 0.8498], ["N", 0.5939, 0.1359, 0.969], ["O", 0.4757, 0.6923, 0.5308], ["La", 0.3618, 0.9191, 0.5552], ["O", 0.9932, 0.1733, 0.5437], ["La", 0.9352, 0.3513, 0.6535], ["O", 0.4069, 0.3116, 0.9637], ["O", 0.1397, 0.665, 0.9845], ["La", 0.3976, 0.3248, 0.7859], ["La", 0.2363, 0.8113, 0.8477], ["O", 0.3322, 0.132, 0.6428], ["N", 0.9489, 0.4851, 0.4963], ["N", 0.7845, 0.976, 0.947], ["La", 0.5138, 0.7299, 0.9015], ["O", 0.1127, 0.7105, 0.8114], ["N", 0.0953, 0.177, 0.8768], ["O", 0.8739, 0.0894, 0.8799], ["O", 0.8598, 0.1668, 0.6649], ["O", 0.1818, 0.9212, 0.7635], ["O", 0.8234, 0.0144, 0.5467], ["O", 0.324, 0.7434, 0.899], ["O", 0.8655, 0.286, 0.5967], ["O", 0.0086, 0.3733, 0.8276], ["La", 0.0019, 0.0537, 0.8405], ["La", 0.2479, 0.0961, 0.7581], ["La", 0.7668, 0.2754, 0.7309], ["O", 0.7751, 0.3564, 0.873], ["La", 0.2588, 0.6059, 0.7807], ["La", 0.1068, 0.8457, 0.5998], ["O", 0.2831, 0.9586, 0.9566], ["O", 0.1685, 0.4413, 0.7171], ["O", 0.4147, 0.0839, 0.5516], ["O", 0.9528, 0.2924, 0.7215], ["La", 0.1821, 0.3114, 0.8474], ["N", 0.4693, 0.1697, 0.8081], ["La", 0.6476, 0.2243, 0.8261], ["N", 0.8014, 0.2502, 0.5005], ["O", 0.7799, 0.459, 0.6331], ["O", 0.3597, 0.2451, 0.7291], ["La", 0.302, 0.6443, 0.5354]]}, "structure_after_r2scan": {"lattice_angstrom": [[13.113, 0.0, 0.0], [0.0, 13.113, 0.0], [0.0, 0.0, 37.217]], "sites_fractional": [["In", 0.0066, 0.9555, 0.4339], ["In", 0.2502, 0.2444, 0.4335], ["In", 0.0592, 0.5215, 0.4643], ["In", 0.2595, 0.7145, 0.4502], ["In", 0.5396, 0.0193, 0.434], ["In", 0.7313, 0.203, 0.4517], ["In", 0.5057, 0.4614, 0.4432], ["In", 0.8006, 0.7849, 0.4426], ["Sb", 0.1218, 0.3877, 0.4025], ["Sb", 0.3883, 0.1258, 0.3905], ["Sb", 0.1472, 0.8436, 0.3924], ["Sb", 0.3891, 0.6089, 0.4023], ["Sb", 0.6509, 0.3604, 0.3994], ["Sb", 0.8836, 0.1151, 0.4013], ["Sb", 0.639, 0.864, 0.3974], ["Sb", 0.8948, 0.6211, 0.4017], ["In", 0.0006, 0.2522, 0.3555], ["In", 0.2509, 0.9992, 0.3511], ["In", 0.9945, 0.7439, 0.351], ["In", 0.2508, 0.4991, 0.3544], ["In", 0.5128, 0.261, 0.3512], ["In", 0.7546, 0.0029, 0.3532], ["In", 0.4999, 0.7459, 0.3539], ["In", 0.7585, 0.507, 0.3549], ["Sb", 0.125, 0.125, 0.3083], ["Sb", 0.375, 0.375, 0.3083], ["Sb", 0.125, 0.625, 0.3083], ["Sb", 0.375, 0.875, 0.3083], ["Sb", 0.625, 0.125, 0.3083], ["Sb", 0.875, 0.375, 0.3083], ["Sb", 0.625, 0.625, 0.3083], ["Sb", 0.875, 0.875, 0.3083], ["In", 0.0, 0.0, 0.2643], ["In", 0.25, 0.25, 0.2643], ["In", 0.0, 0.5, 0.2643], ["In", 0.25, 0.75, 0.2643], ["In", 0.5, 0.0, 0.2643], ["In", 0.75, 0.25, 0.2643], ["In", 0.5, 0.5, 0.2643], ["In", 0.75, 0.75, 0.2643], ["Sb", 0.125, 0.375, 0.2202], ["Sb", 0.375, 0.125, 0.2202], ["Sb", 0.125, 0.875, 0.2202], ["Sb", 0.375, 0.625, 0.2202], ["Sb", 0.625, 0.375, 0.2202], ["Sb", 0.875, 0.125, 0.2202], ["Sb", 0.625, 0.875, 0.2202], ["Sb", 0.875, 0.625, 0.2202], ["In", 0.0, 0.25, 0.1762], ["In", 0.25, 0.0, 0.1762], ["In", 0.0, 0.75, 0.1762], ["In", 0.25, 0.5, 0.1762], ["In", 0.5, 0.25, 0.1762], ["In", 0.75, 0.0, 0.1762], ["In", 0.5, 0.75, 0.1762], ["In", 0.75, 0.5, 0.1762], ["Sb", 0.125, 0.125, 0.1321], ["Sb", 0.375, 0.375, 0.1321], ["Sb", 0.125, 0.625, 0.1321], ["Sb", 0.375, 0.875, 0.1321], ["Sb", 0.625, 0.125, 0.1321], ["Sb", 0.875, 0.375, 0.1321], ["Sb", 0.625, 0.625, 0.1321], ["Sb", 0.875, 0.875, 0.1321], ["In", 0.9884, 0.0087, 0.0889], ["In", 0.2414, 0.2583, 0.0869], ["In", 0.9892, 0.5077, 0.0862], ["In", 0.2444, 0.7585, 0.0878], ["In", 0.4944, 0.0013, 0.087], ["In", 0.7418, 0.2602, 0.0855], ["In", 0.5052, 0.4939, 0.0869], ["In", 0.7517, 0.751, 0.0865], ["Sb", 0.1115, 0.3795, 0.0394], ["Sb", 0.361, 0.1261, 0.0437], ["Sb", 0.1127, 0.8853, 0.0442], ["Sb", 0.3809, 0.6341, 0.0465], ["Sb", 0.6295, 0.3894, 0.0362], ["Sb", 0.8612, 0.125, 0.0431], ["Sb", 0.6283, 0.8847, 0.0423], ["Sb", 0.8574, 0.6184, 0.0396], ["In", 0.9886, 0.2377, 0.9952], ["In", 0.2051, 0.036, 0.0003], ["In", 0.9966, 0.7501, 0.0018], ["In", 0.2271, 0.5419, 0.0055], ["In", 0.5006, 0.2389, 0.0016], ["In", 0.7056, 0.0444, 0.9936], ["In", 0.5294, 0.7323, 0.0007], ["In", 0.7333, 0.5319, 0.9716], ["La", 0.1348, 0.8657, 0.7005], ["O", 0.6162, 0.6579, 0.8602], ["N", 0.3818, 0.9933, 0.7381], ["La", 0.4084, 0.9841, 0.6736], ["O", 0.9646, 0.5293, 0.7769], ["La", 0.938, 0.0497, 0.9379], ["La", 0.6037, 0.4852, 0.8736], ["La", 0.1685, 0.1198, 0.5328], ["La", 0.3423, 0.8228, 0.7514], ["O", 0.0219, 0.7292, 0.6465], ["La", 0.1588, 0.0836, 0.6342], ["O", 0.204, 0.4935, 0.8271], ["O", 0.1097, 0.6658, 0.8917], ["N", 0.0755, 0.4282, 0.9069], ["La", 0.1738, 0.3815, 0.6026], ["La", 0.1309, 0.5794, 0.682], ["La", 0.4768, 0.2949, 0.6872], ["O", 0.7729, 0.8123, 0.8912], ["N", 0.2671, 0.5161, 0.9514], ["O", 0.0904, 0.2621, 0.6458], ["O", 0.8863, 0.8868, 0.8282], ["O", 0.2785, 0.979, 0.848], ["O", 0.2927, 0.4925, 0.5731], ["O", 0.5705, 0.2972, 0.7442], ["La", 0.8278, 0.4371, 0.8228], ["La", 0.6082, 0.3517, 0.5149], ["La", 0.429, 0.4773, 0.618], ["O", 0.9873, 0.7924, 0.5518], ["O", 0.6499, 0.0238, 0.8189], ["La", 0.6577, 0.0683, 0.5409], ["N", 0.6125, 0.1118, 0.4715], ["La", 0.5416, 0.8094, 0.4954], ["La", 0.4624, 0.9932, 0.9482], ["La", 0.705, 0.9904, 0.8833], ["La", 0.594, 0.4804, 0.7637], ["O", 0.6009, 0.5148, 0.4852], ["O", 0.1057, 0.1296, 0.9715], ["N", 0.1476, 0.0921, 0.7024], ["La", 0.777, 0.9699, 0.7805], ["N", 0.5027, 0.4725, 0.6777], ["La", 0.2116, 0.3409, 0.9428], ["O", 0.462, 0.3385, 0.4757], ["O", 0.7277, 0.7165, 0.4911], ["O", 0.7508, 0.4547, 0.5349], ["O", 0.443, 0.966, 0.4771], ["O", 0.5619, 0.4395, 0.5708], ["O", 0.7496, 0.7029, 0.5824], ["O", 0.5817, 0.3763, 0.9268], ["La", 0.9004, 0.5934, 0.6307], ["La", 0.7529, 0.7163, 0.8293], ["O", 0.2545, 0.7545, 0.5791], ["La", 0.6503, 0.8109, 0.7129], ["N", 0.6234, 0.8829, 0.5422], ["La", 0.1978, 0.0542, 0.9004], ["La", 0.042, 0.3727, 0.7632], ["La", 0.6583, 0.5506, 0.6691], ["La", 0.9673, 0.091, 0.715], ["La", 0.949, 0.3052, 0.8951], ["N", 0.7144, 0.0902, 0.7333], ["N", 0.0908, 0.9928, 0.4837], ["La", 0.4654, 0.4858, 0.959], ["La", 0.9122, 0.0722, 0.4991], ["O", 0.3823, 0.0928, 0.9054], ["La", 0.3972, 0.2034, 0.5938], ["O", 0.2193, 0.2257, 0.5798], ["La", 0.0015, 0.8548, 0.7783], ["N", 0.9422, 0.7577, 0.9481], ["O", 0.5893, 0.6372, 0.723], ["N", 0.2701, 0.8234, 0.494], ["La", 0.7815, 0.54, 0.4796], ["O", 0.4031, 0.4961, 0.7593], ["La", 0.9643, 0.7985, 0.8829], ["N", 0.2154, 0.6982, 0.7192], ["O", 0.3108, 0.3405, 0.6433], ["La", 0.2623, 0.7774, 0.9533], ["O", 0.7877, 0.6889, 0.6807], ["La", 0.609, 0.8151, 0.6065], ["O", 0.1822, 0.975, 0.5716], ["La", 0.041, 0.5692, 0.8393], ["N", 0.1609, 0.6296, 0.4839], ["La", 0.8888, 0.1112, 0.5987], ["La", 0.6897, 0.0688, 0.6663], ["N", 0.6976, 0.8932, 0.6539], ["O", 0.9608, 0.0406, 0.7778], ["N", 0.2976, 0.3476, 0.8894], ["N", 0.048, 0.9535, 0.8886], ["O", 0.0276, 0.4743, 0.6209], ["O", 0.5252, 0.1146, 0.6845], ["La", 0.2642, 0.9738, 0.4582], ["La", 0.6848, 0.3181, 0.6007], ["O", 0.2289, 0.8923, 0.6485], ["O", 0.435, 0.8095, 0.9621], ["O", 0.4409, 0.8834, 0.6098], ["O", 0.7096, 0.1296, 0.5991], ["La", 0.8804, 0.8466, 0.6633], ["La", 0.2095, 0.28, 0.695], ["N", 0.6115, 0.6472, 0.9621], ["N", 0.9618, 0.8979, 0.7141], ["O", 0.8743, 0.6103, 0.8535], ["La", 0.705, 0.2427, 0.9272], ["O", 0.7319, 0.5613, 0.7927], ["N", 0.8966, 0.2279, 0.9498], ["La", 0.4368, 0.164, 0.4944], ["O", 0.5339, 0.9204, 0.8969], ["La", 0.2881, 0.5431, 0.8868], ["La", 0.3435, 0.7509, 0.6368], ["La", 0.6174, 0.5965, 0.556], ["La", 0.045, 0.5766, 0.9385], ["O", 0.7342, 0.4576, 0.7212], ["O", 0.9484, 0.5329, 0.6871], ["N", 0.6718, 0.9895, 0.7283], ["La", 0.8997, 0.3404, 0.5346], ["O", 0.9988, 0.9737, 0.6281], ["N", 0.459, 0.5509, 0.9029], ["N", 0.2615, 0.1572, 0.4782], ["O", 0.5414, 0.214, 0.5476], ["La", 0.5262, 0.0997, 0.7515], ["O", 0.3051, 0.5838, 0.6525], ["La", 0.8419, 0.5983, 0.7369], ["N", 0.3229, 0.7246, 0.8036], ["La", 0.8086, 0.819, 0.5378], ["La", 0.448, 0.2599, 0.904], ["O", 0.5524, 0.393, 0.8221], ["N", 0.9035, 0.8752, 0.4715], ["La", 0.0729, 0.8075, 0.4995], ["O", 0.5363, 0.639, 0.6153], ["La", 0.7686, 0.7932, 0.9513], ["O", 0.191, 0.2666, 0.7828], ["La", 0.4167, 0.5987, 0.7066], ["O", 0.5317, 0.2894, 0.6274], ["O", 0.7751, 0.2988, 0.7897], ["O", 0.4413, 0.7955, 0.6913], ["N", 0.6053, 0.1593, 0.8837], ["O", 0.7739, 0.7846, 0.7646], ["La", 0.4508, 0.0296, 0.8491], ["N", 0.5837, 0.1315, 0.9707], ["O", 0.4676, 0.6891, 0.5316], ["La", 0.3442, 0.9107, 0.5564], ["O", 0.9922, 0.168, 0.5417], ["La", 0.9311, 0.3419, 0.6568], ["O", 0.3952, 0.3082, 0.9639], ["O", 0.1345, 0.6671, 0.987], ["La", 0.3856, 0.3184, 0.7858], ["La", 0.2281, 0.8064, 0.8461], ["O", 0.3309, 0.1038, 0.6371], ["N", 0.9378, 0.4703, 0.4926], ["N", 0.7714, 0.9766, 0.9477], ["La", 0.5086, 0.7288, 0.9033], ["O", 0.0748, 0.7378, 0.8187], ["N", 0.0815, 0.1821, 0.878], ["O", 0.8509, 0.1031, 0.8837], ["O", 0.8566, 0.1576, 0.6634], ["O", 0.175, 0.9088, 0.7631], ["O", 0.8285, 0.003, 0.5466], ["O", 0.322, 0.7433, 0.8981], ["O", 0.8711, 0.2868, 0.5966], ["O", 0.9967, 0.3753, 0.8289], ["La", 0.9779, 0.0636, 0.8438], ["La", 0.2379, 0.0816, 0.7599], ["La", 0.755, 0.2714, 0.7323], ["O", 0.7584, 0.351, 0.8727], ["La", 0.2506, 0.5871, 0.777], ["La", 0.0942, 0.8375, 0.5991], ["O", 0.2681, 0.9576, 0.9555], ["O", 0.1598, 0.439, 0.7203], ["O", 0.3617, 0.0824, 0.5452], ["O", 0.9473, 0.2818, 0.7219], ["La", 0.1683, 0.3134, 0.8464], ["N", 0.4548, 0.1712, 0.8094], ["La", 0.6369, 0.2243, 0.8273], ["N", 0.785, 0.2296, 0.5053], ["O", 0.773, 0.4475, 0.6355], ["O", 0.3527, 0.2341, 0.7299], ["La", 0.2956, 0.6314, 0.5359]]}, "definitions": "The barrier for holes is the channel's valence edge less the insulator's, and that for electrons is the insulator's conduction edge less the channel's. By our own rule, the glass's valence edge passes over one filled level for every 20 anions, which in oxides usually puts it 0.2 to 0.7 eV under the highest, and with nitrogen can put it further. Its conduction edge passes over up to as many empty levels that are spread over fewer than ten atoms.", "notes_on_the_results": {"caveats": ["The channel has next to no gap in this calculation, and any that the real one has would lower the barrier for electrons."]}, "run_times": ["r²SCAN and HSE06 on the channel's crystal in our DFT code (8 atoms): 59 s on 16 vCPUs (AMD EPYC).", "melt, quench and vibrations of the glass with PET-MAD, 6 runs (92 atoms): 809 to 1,671 s each on 4 vCPUs (AMD EPYC, Intel Xeon).", "r²SCAN relaxation of the glass in our DFT code, 6 runs (92 atoms): 412 to 1,314 s each on 16 vCPUs (AMD EPYC).", "levels of the glass in our DFT code, once with HSE06 and twice with dielectric-dependent PBE0, 6 runs (92 atoms): 327 to 481 s each on 16 vCPUs (AMD EPYC).", "melt and quench of the insulator on the channel with PET-MAD, 10 runs (262 atoms): 718 to 1,520 s each on 16 vCPUs (AMD EPYC, Intel Xeon).", "r²SCAN relaxation of the stack in our DFT code, 10 runs (262 atoms): 1,442 to 2,694 s each on 16 vCPUs (Intel Xeon)."]}